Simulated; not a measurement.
{"formula": "LaAuGa", "space_group": "Imm2", "property": "Mössbauer parameters", "of": {"nucleus": "197Au"}, "method": {"name": "r²SCAN", "program": "dft", "known_error": "Those of linear gold(I) were 11 to 38% too small, and those of square-planar gold(III) up to 1.9 mm/s off, most of all where the measured one is near zero."}, "notes": ["Spin–orbit coupling is left out, which can move the gradients at and beside Au. In our tests it moved some heavy elements' by next to nothing, and Bi's in Bi₂Se₃ by over half.", "The line was fitted to shifts from −1.47 to +2.45 mm/s, so one outside that range may be further off."], "structure": {"cell": {"a": 4.646, "b": 7.535, "c": 7.958}, "sites": [["La", "2a", 0, 0, 0], ["La", "2b", 0, 0.5, 0.0544], ["Au", "4d", 0, 0.2263, 0.3631], ["Ga", "4d", 0, 0.3093, 0.6962]], "relaxed_in": "r²SCAN", "starting_structure": "a calculated one, made by putting other elements into a structure from the Materials Project or the Crystallography Open Database and relaxing it with the learned potential PET-OMat"}, "values": {"sites": {"Au": {"isomer_shift_mm_per_s": null, "quadrupole_splitting_mm_per_s": 5.05, "Vzz_1e21_V_per_m2": 47.6, "asymmetry": 0.11, "Vzz_axis": "at 90° to its shortest bond (to Ga)"}}}, "ground_state": {"method": "r²SCAN", "program": "dft", "energy_above_hull_meV_per_atom": 0, "magnetic_order": "none"}, "notes_on_the_results": {"notes": ["The parameters are for atoms at rest. Velocities are for the γ ray of 77.3 keV. The splitting has the sign of eQVzz, for the ground level's tabulated quadrupole moment Q of +547 mb (Stone, IAEA, INDC(NDS)-0833, 2021).", "At Au the isomer shift comes out as +4.86 mm/s.", "By Löwdin's projections in the DFT code, Au's d orbitals hold 9.55 electrons, and dxy + dx²−y² − (dxz + dyz)/2 − dz² is −0.05, with z along the axis of Vzz. These counts move charge from anions to cations, so they compare only between sites with like neighbours, and to about 0.03 electron. A positive imbalance makes Vzz more positive, but uneven p orbitals, which aren't counted, often outweigh it.", "The isomer shift is against a source in Pt, from the density at the nucleus by a straight line that is fitted to the measured shifts of 12 sites. It misses those by nearly a fifth of their range, so the shift isn't given as a value."]}, "run_times": {"this_property": ["r²SCAN single point with electric field gradients (6 atoms, 2,880 k-points): 1.9 min on 4 vCPUs (Intel Xeon).", "r²SCAN single point with electric field gradients on a coarser k-mesh as a check (6 atoms, 1,440 k-points): 31 s on 4 vCPUs (AMD EPYC).", "r²SCAN single point (6 atoms, 720 k-points): 35 s on 4 vCPUs (AMD EPYC).", "Together these used 12 vCPU-minutes."]}}